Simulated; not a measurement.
{"formula": "Na2HgO2", "space_group": "I4/mmm", "property": "Bader charges", "method": {"name": "r²SCAN, with Bader's analysis of the density", "program": "our DFT code", "known_error": "In our tests on over 100 crystals, our DFT code's and VASP's mean charges of an element differed by 0.01 e in the median, and by about 0.3 e at most, in perchlorates, where our DFT code's match a calculation with all the electrons."}, "notes": ["A Bader charge is not an oxidation state: in a salt it's usually smaller, and in an alloy it also counts how the atoms share the space.", "Our own script averages the atoms' charges, and gives any maximum of the density on a bond between two like atoms of a non-metal or metalloid to those atoms.", "The values leave out spin–orbit coupling.", "The remaining notes are on the crystal's structure and ground state.", "The gap in r²SCAN is typically 20 to 30% too narrow, by our tests."], "caution": "The crystal's structure or ground state is in some doubt; see the notes after the results.", "structure": {"cell": {"a": 3.388, "c": 13.296}, "sites": [["Na", "4e", 0, 0, 0.3229], ["Hg", "2a", 0, 0, 0], ["O", "4e", 0, 0, 0.1487]], "relaxed_in": "r²SCAN", "starting_structure": "a measured one from the Crystallography Open Database"}, "values": {"mean_charges_e": {"Na": 0.87, "Hg": 0.67, "O": -1.2}, "mean_basin_volumes_Å3": {"Na": 8.4, "Hg": 25.5, "O": 17.0}}, "ground_state": {"method": "r²SCAN", "program": "our DFT code", "energy_above_hull_meV_per_atom": 0, "magnetic_order": "none"}, "notes_on_the_results": {"notes": ["The remaining notes are on the crystal's structure and ground state.", "Learned potentials relaxed some other structures of this formula and put them higher, and DFT didn't calculate them, so one may still be lower."]}, "run_times": {"this_property": ["Our DFT code, r²SCAN single point with Bader charges (5 atoms, 512 k-points): 5 s on 4 vCPUs (AMD EPYC)."]}}